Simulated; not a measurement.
{"formula": "MgGa2O4", "space_group": "Imma", "property": "point defect", "of": {"defect": "O vacancy", "site": ["O", "8i", 0.2359, 0.25, 0.0003]}, "method": {"name": "DD-RSH-CAM supercell at one k-point, with the atoms held where r²SCAN left them after a search in PBEsol, and corrected for its size", "program": "VASP 6.6.1, with our DFT code for the band gap and the permittivities, and pydefect 0.10.1 for the correction", "known_error": "Seven anion vacancies' levels were 0.2 eV from measured ones on average."}, "notes": ["The remaining notes are on the crystal's structure and ground state.", "The gap in r²SCAN is typically 20 to 30% too narrow, by our tests."], "caution": "Some of these results are doubtful; see the notes after them.", "values": {"host_band_gap_eV": 6.13, "stable_charges": [2, 1, 0], "further_charges_may_be_stable": true, "transition_levels": [{"charges": "+2/+1", "above_valence_band_eV": 4.16, "below_conduction_band_eV": 1.97}, {"charges": "+1/0", "above_valence_band_eV": 4.23, "below_conduction_band_eV": 1.91}]}, "structure": {"cell": {"a": 5.814, "b": 5.898, "c": 8.241}, "sites": [["Mg", "4c", 0.25, 0.25, 0.25], ["Ga", "4a", 0, 0, 0], ["Ga", "4e", 0, 0.25, 0.6347], ["O", "8h", 0, 0.009, 0.2375], ["O", "8i", 0.2359, 0.25, 0.0003]], "relaxed_in": "r²SCAN", "starting_structure": "a calculated one from the Materials Project"}, "ground_state": {"method": "r²SCAN", "program": "our DFT code", "energy_above_hull_meV_per_atom": 6, "magnetic_order": "none"}, "notes_on_the_results": {"notes": ["Charges from +2 to 0 were calculated, in a supercell of 84 atoms whose images lie 10.1 Å apart. There, at one mean-value k-point, away from Γ, VASP relaxed seven defect structures with PBEsol, and then, with r²SCAN, the best at each charge that the defect held. A relaxation stops, often at its first step in the second functional, once it is predicted to gain under 4 meV more in the first or 8 meV in the second, and that gain is counted. One that runs out of steps may have up to 50 meV left. The size correction (after Kumagai and Oba) uses a static permittivity of 9.1 to 10.5 by axis. Of two sites it is on the one that is lowest at a charge of +2, by 0.15 eV in PBEsol. Its other charges were started only there, and on another site its levels may differ.", "VASP then ran DD-RSH-CAM on three of the defect's structures and on the perfect cell, with the atoms held. Those are the states that were stable in r²SCAN or might become so, and the hybrid hasn't tested any other charge. The valence-band top is the perfect cell's highest level, moved by r²SCAN's step from its k-point to the true top, and the gap of 6.1 eV is DD-RSH-CAM's by our DFT code. DD-RSH-CAM's share of exact exchange falls from 100% at short range to 28% at long range, which is the inverse of the crystal's electronic permittivity, and is half way between at 0.3 Å.", "As the Fermi level rises through the gap, the defect's charge goes from +2 to +1, then 0. (+2/+1) lies 4.16 eV above the valence-band top and 1.97 eV below the conduction-band bottom. (+1/0) lies 4.23 eV above the valence-band top and 1.91 eV below the conduction-band bottom. No negative state was found to be stable in the gap.", "Counting from the valence-band top, the study from r²SCAN's energies, in HSE06's gap of 4.5 eV, has (+2/+1) at 2.89 eV; (+1/0) at 2.97 eV. That puts (+2/+1) 1.66 eV and (+1/0) 1.58 eV below HSE06's conduction-band bottom.", "At a charge of +2, its 3 nearest Ga (at first 1.90 to 2.01 Å away) move by 0.2 to 0.7 Å outwards, and its nearest Mg (at first 2.06 Å away) moves about 0.15 Å outwards. At a charge of +1, with one unpaired electron and 36% of the atoms' spin on one Ga, its 3 nearest Ga (at first 1.90 to 2.01 Å away) move about 0.15 Å outwards, and its nearest Mg (at first 2.06 Å away) moves about 0.1 Å outwards. At a charge of 0, its 3 nearest Ga (at first 1.90 to 2.01 Å away) move by up to 0.2 Å inwards, and its nearest Mg (at first 2.06 Å away) moves about 0.05 Å outwards.", "No run was made at a negative charge, since the search stops where PBEsol shows no level of the defect's own for more electrons, so such a state isn't ruled out.", "The charge +1 is stable by only 0.04 eV, which is within this method's error, so it may not be stable at all. In our tests on nine oxides of Zn, Cd or main-group metals, DD-RSH-CAM's gap was always wider than the measured one, by 0.7 eV on average. So this gap may be too wide, and levels may lie nearer one edge or both than is given.", "The remaining notes are on the crystal's structure and ground state.", "The crystal lies 6 meV per atom above another structure of this formula, one from OQMD in space group P4_122."]}, "run_times": {"this_property": ["Our DFT code, r²SCAN DFPT permittivity and Born charges with their ground state (14 atoms, 4×4×4 k-mesh, further k-points of its own for the field's response): 14 s on 16 vCPUs (AMD EPYC).", "Our DFT code, RPA@r²SCAN dielectric matrix at one q-point with its ground state (14 atoms, 4 k-points, 1,268 empty bands, 150 eV screening cutoff): 9 s on 16 vCPUs (AMD EPYC).", "Our DFT code, DD-RSH-CAM single point (14 atoms, 48 k-points): 24 s on 16 vCPUs (AMD EPYC).", "Our DFT code, DD-RSH-CAM's screened stand-in single point with band energies (14 atoms, 48 k-points, bands at 1 k-point): 27 s on 16 vCPUs (AMD EPYC).", "Our DFT code, r²SCAN single point (14 atoms, 4×4×4 k-mesh): 5 s on 4 vCPUs (Intel Xeon 6975P-C).", "Our DFT code, HSE06 single point with band energies (14 atoms, 48 k-points, bands at 1 k-point): 23 s on 16 vCPUs (AMD EPYC).", "Our DFT code, r²SCAN single point with band energies (14 atoms, 5×5×5 k-mesh, bands at 4 k-points): 8 s on 4 vCPUs (AMD EPYC).", "Our DFT code, r²SCAN DFPT Γ-point phonons, permittivity and Born charges with their ground state (14 atoms, 4×4×4 k-mesh, further k-points of its own for the field's response): 25 s on 16 vCPUs (AMD EPYC).", "pydefect, finite-size charge corrections, 9 runs: 2 to 3 s each on 4 vCPUs, summing to 19 s.", "Its runs, timed or not, include those on the perfect crystal, and the semilocal search for the defect's structures."]}}